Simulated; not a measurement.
{"formula": "Al2SiTe", "space_group": "I-42d", "property": "shifts of the vibrations at Γ with pressure", "method": {"name": "harmonic modes at Γ, from force constants by displacements in r²SCAN+rVV10, in cells with 2% less and more volume, with the shape and atoms relaxed", "program": "The DFT code, with our own scripts for the modes and their slopes", "known_error": "In our tests on 14 insulators without moments, half of 62 measured slopes, all under 10 cm⁻¹ per GPa, were met within 0.4, and nine in ten within 1.1."}, "notes": ["A Grüneisen parameter is −d ln ν/d ln V, and a slope is that times the frequency over the bulk modulus, both at zero pressure and 0 K.", "In our tests, two codes' Grüneisen parameters differed by up to 0.15 for lines above 170 cm⁻¹, and mostly by up to 0.4 for those from 90 to 150, and none under 90 was compared. For a line near 90 cm⁻¹ that pressure softens fast, they were −5.9 and −4.4.", "Polar modes are taken at their transverse frequencies.", "The values leave out spin–orbit coupling.", "The remaining notes are on the crystal's structure and ground state.", "The gap in r²SCAN+rVV10 is typically 20 to 30% too narrow, by our tests.", "With spin–orbit coupling a gap in r²SCAN+rVV10 is usually too narrow, so it needn't be nearer the real one than the gap without."], "values": {"highest_mode_slope_cm-1_per_GPa": 8.9, "highest_mode_gruneisen_parameter": 1.12, "least_gruneisen_parameter_of_modes_from_50_cm-1": -1.6, "modes": [{"frequency_cm-1": 79, "symmetry": "E", "allowed_in": "Raman and infrared", "gruneisen_parameter": -1.6, "slope_cm-1_per_GPa": -2.1, "kinetic_energy_and_motion": "Te 73%, Al 23%"}, {"frequency_cm-1": 106, "symmetry": "B1", "allowed_in": "Raman", "gruneisen_parameter": -0.1, "slope_cm-1_per_GPa": -0.1, "kinetic_energy_and_motion": "Te 86%"}, {"frequency_cm-1": 134, "symmetry": "B2", "allowed_in": "Raman and infrared", "gruneisen_parameter": -0.4, "slope_cm-1_per_GPa": -0.9, "kinetic_energy_and_motion": "Al 37%, Si 37%, Te 26%"}, {"frequency_cm-1": 135, "symmetry": "E", "allowed_in": "Raman and infrared", "gruneisen_parameter": -1.0, "slope_cm-1_per_GPa": -2.2, "kinetic_energy_and_motion": "Al 47%, Si 41%"}, {"frequency_cm-1": 187, "symmetry": "E", "allowed_in": "Raman and infrared", "gruneisen_parameter": 1.53, "slope_cm-1_per_GPa": 4.8, "kinetic_energy_and_motion": "Al 42%, Te 30%, Si 28%"}, {"frequency_cm-1": 211, "symmetry": "B1", "allowed_in": "Raman", "gruneisen_parameter": 1.24, "slope_cm-1_per_GPa": 4.4, "kinetic_energy_and_motion": "Al 64%, Si 22%"}, {"frequency_cm-1": 226, "symmetry": "E", "allowed_in": "Raman and infrared", "gruneisen_parameter": 2.11, "slope_cm-1_per_GPa": 8.0, "kinetic_energy_and_motion": "Al 75%, Te 24%"}, {"frequency_cm-1": 239, "symmetry": "B2", "allowed_in": "Raman and infrared", "gruneisen_parameter": 1.69, "slope_cm-1_per_GPa": 6.7, "kinetic_energy_and_motion": "Al 87%"}, {"frequency_cm-1": 288, "symmetry": "A2", "allowed_in": "neither Raman nor infrared", "gruneisen_parameter": 1.05, "slope_cm-1_per_GPa": 5.1, "kinetic_energy_and_motion": "Al 100%"}, {"frequency_cm-1": 296, "symmetry": "A1", "allowed_in": "Raman", "gruneisen_parameter": 1.13, "slope_cm-1_per_GPa": 5.6, "kinetic_energy_and_motion": "Al 100%"}, {"frequency_cm-1": 372, "symmetry": "E", "allowed_in": "Raman and infrared", "gruneisen_parameter": 1.26, "slope_cm-1_per_GPa": 7.8, "kinetic_energy_and_motion": "Si 63%, Al 36%; stretches Al–Si"}, {"frequency_cm-1": 379, "symmetry": "A2", "allowed_in": "neither Raman nor infrared", "gruneisen_parameter": 0.96, "slope_cm-1_per_GPa": 6.1, "kinetic_energy_and_motion": "Al 100%; stretches Al–Si"}, {"frequency_cm-1": 394, "symmetry": "B1", "allowed_in": "Raman", "gruneisen_parameter": 1.32, "slope_cm-1_per_GPa": 8.7, "kinetic_energy_and_motion": "Si 75%, Al 25%; stretches Al–Si"}, {"frequency_cm-1": 450, "symmetry": "E", "allowed_in": "Raman and infrared", "gruneisen_parameter": 1.16, "slope_cm-1_per_GPa": 8.8, "kinetic_energy_and_motion": "Al 51%, Si 49%; stretches Al–Si"}, {"frequency_cm-1": 473, "symmetry": "B2", "allowed_in": "Raman and infrared", "gruneisen_parameter": 1.12, "slope_cm-1_per_GPa": 8.9, "kinetic_energy_and_motion": "Al 50%, Si 50%; stretches Al–Si"}], "bulk_modulus_GPa": 60, "percent_change_of_axes_for_1_percent_of_volume": {"a": 0.35, "c": 0.31}}, "structure": {"cell": {"a": 5.941, "c": 11.883}, "sites": [["Al", "8d", 0.2047, 0.25, 0.125], ["Si", "4a", 0, 0, 0], ["Te", "4b", 0, 0, 0.5]], "relaxed_in": "r²SCAN+rVV10", "starting_structure": "a calculated one from the Alexandria database"}, "ground_state": {"method": "r²SCAN+rVV10", "program": "dft", "energy_above_hull_meV_per_atom": 41, "magnetic_order": "none"}, "notes_on_the_results": {"notes": ["A separate calculation of its harmonic spectrum, by frozen waves, found no imaginary mode at its own wavevectors."]}, "run_times": {"this_property": ["r²SCAN+rVV10 relaxation in a fixed cell, 5 runs (8 atoms, 200 k-points): from 5 s (1 step) to 9 s (3 steps) on 16 vCPUs (AMD EPYC), summing to 34 s.", "r²SCAN+rVV10 finite-difference Γ-point phonons with their ground state, 3 runs (8 atoms, 147 k-points): 36 to 44 s each on 16 vCPUs, summing to 1.9 min.", "Together these used 40 vCPU-minutes."]}}